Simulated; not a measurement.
{"formula": "BaGdNiFeO5", "space_group": "P4mm", "property": "magnetic ground state among collinear orders", "method": {"name": "r²SCAN+U (U = 2.4 eV on Ni and 2.5 eV on Fe)", "program": "dft", "known_error": "On oxides and halides with a U in our tests, it told rightly whether a magnet has a net moment or is an antiferromagnet in 158 of 184, missed measured ordered moments by 0.3 μB on average, and gave an order to 10 of 11 that really have none. Its competing phases and elements may have used any of our builds. Put on one zero, their energies agreed within 0.13 meV per atom in nine of ten, but about one magnetic run in fifty ended in another state."}, "notes": ["The moments are spins alone, and a site's is that within a sphere whose radius is about 0.4 of its atom's shortest bond.", "A label such as O1 counts that element's sites, in the structure's order.", "In our tests on oxides, the gap in r²SCAN with a U missed measured ones by 0.5 eV on average, and was about as often too wide as too narrow."], "caution": "Some of these results are doubtful; see the notes after them.", "structure": {"cell": {"a": 3.928, "c": 7.548}, "sites": [["Ba", "1a", 0, 0, 0], ["Gd", "1a", 0, 0, 0.47], ["Ni", "1b", 0.5, 0.5, 0.2398], ["Fe", "1b", 0.5, 0.5, 0.7266], ["O", "1b", 0.5, 0.5, 0.9727], ["O", "2c", 0.5, 0, 0.2875], ["O", "2c", 0.5, 0, 0.6693]], "relaxed_in": "r²SCAN+U (U = 2.4 eV on Ni and 2.5 eV on Fe)", "starting_structure": "a calculated one from the Open Quantum Materials Database"}, "values": {"magnetic_order": "antiferromagnetic", "kind_of_order_is_decided_in_this_method": true, "net_moment_μB_per_formula_unit": 0.0, "site_moments_μB": {"Gd": [6.89, -6.89], "Ni": [1.58, -1.58], "Fe": [3.71, -3.71], "O1": [0.16, -0.16]}, "list_of_orders": [{"order": "the ground state's order (spins opposed in all of the Fe–Ni pairs at 3.71 Å, all at 3.88 Å, all of the Ni–Ni pairs at 3.93 Å and all of the Fe–Fe pairs at 3.93 Å)", "energy_meV_per_magnetic_atom": -114}, {"order": "spins opposed in none of the Fe–Ni pairs at 3.71 Å, all at 3.88 Å, all of the Ni–Ni pairs at 3.93 Å and all of the Fe–Fe pairs at 3.93 Å", "energy_meV_per_magnetic_atom": -110}, {"order": "spins opposed in all of the Fe–Ni pairs at 3.71 Å, all at 3.88 Å, half of the Ni–Ni pairs at 3.93 Å and half of the Fe–Fe pairs at 3.93 Å", "energy_meV_per_magnetic_atom": -85}, {"order": "Gd and Fe opposed to Ni (spins opposed in all of the Fe–Ni pairs at 3.71 Å, all at 3.88 Å, none of the Ni–Ni pairs at 3.93 Å and none of the Fe–Fe pairs at 3.93 Å)", "energy_meV_per_magnetic_atom": -44}, {"order": "Fe opposed to Gd and Ni (spins opposed in all of the Fe–Ni pairs at 3.71 Å, all at 3.88 Å, none of the Ni–Ni pairs at 3.93 Å and none of the Fe–Fe pairs at 3.93 Å)", "energy_meV_per_magnetic_atom": -44}, {"order": "Gd opposed to Ni and Fe", "energy_meV_per_magnetic_atom": -9.2}, {"order": "parallel spins", "energy_meV_per_magnetic_atom": 0}]}, "ground_state": {"method": "r²SCAN+U", "program": "dft", "energy_above_hull_meV_per_atom": 33}, "notes_on_the_results": {"notes": ["By their coarse meshes of k-points, the list's energies can be several meV off.", "Ni and Fe spins are opposed in all of the Fe–Ni pairs at 3.67 Å and in all at 3.87 Å. Gd spins are opposed in all of the Gd–Gd pairs at 3.93 Å and in none at 5.56 Å. The spins form (112) layers 1.2 Å apart, two up and two down. The pairs of Ni and Fe spins that O bridges at over 140° are Fe–O–Ni at 3.87 Å (180°), all opposed; Fe–O–Fe at 3.93 Å (155°), all opposed; and Ni–O–Ni at 3.93 Å (159°), all opposed.", "This is the lowest state found from 16 collinear starts. The list's distances and energies, per Gd or Ni or Fe atom, are from rougher runs with fewer k-points, on the structure relaxed from parallel spins. With the two compared states relaxed and with the full k-points, this state lies 116 meV per Gd or Ni or Fe atom below parallel spins. The list leaves out further states, from −85 up. In the list, the states at −44, −9.2 and 0 are metals."]}}